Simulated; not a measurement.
{"formula": "C9H24Al2N2", "space_group": "P2/c", "property": "refractive index and optical absorption", "method": {"name": "r²SCAN+rVV10 by independent particles, moved to HSE06's gap, without excitons, local fields, phonons or spin–orbit coupling", "program": "dft", "known_error": "In our tests on three crystals of molecules or rare-gas atoms the refractive index was 6 to 9% too high, partly because their relaxed cells are denser than the measured ones."}, "notes": ["The onsets rest on HSE06's gap, which is too narrow in such crystals, and leave out excitons, which lower a real edge and so take back much of that error, or reverse it. In our two tests, that gap lay 0.3 and 0.4 eV above the measured edge of absorption.", "The remaining notes are on the crystal's structure and ground state.", "In a crystal of molecules, the gap in r²SCAN+rVV10 was typically 35 to 45% narrower than by G₀W₀ in our tests."], "structure": {"cell": {"a": 7.598, "b": 7.19, "c": 12.596, "beta": 114.47}, "sites": [["N", "4g", 0.1711, 0.1931, 0.2926], ["H", "4g", 0.0015, 0.0178, 0.8214], ["H", "4g", 0.1652, 0.3259, 0.8196], ["H", "4g", 0.1597, 0.2803, 0.6159], ["H", "4g", 0.1783, 0.0757, 0.5451], ["H", "4g", 0.2214, 0.2166, 0.1412], ["H", "4g", 0.2045, 0.2979, 0.9667], ["H", "4g", 0.2664, 0.4217, 0.2245], ["H", "4g", 0.3465, -0.0031, 0.4163], ["H", "4g", 0.3765, 0.2296, 0.6037], ["H", "4g", 0.3621, 0.0104, 0.7793], ["H", "4g", 0.3847, 0.3982, 0.9316], ["H", "4g", 0.4728, 0.175, 0.3783], ["Al", "4g", 0.1187, 0.3595, 0.4067], ["C", "2e", 0, 0.0704, 0.25], ["C", "4g", 0.165, 0.3063, 0.1906], ["C", "4g", 0.2188, 0.2233, 0.5569], ["C", "4g", 0.2281, 0.3921, 0.9055], ["C", "4g", 0.3492, 0.0811, 0.3451]], "relaxed_in": "r²SCAN+rVV10", "starting_structure": "a measured one from the Crystallography Open Database"}, "values": {"refractive_index_at_long_wavelengths": 1.6, "electronic_permittivity": 2.56, "refractive_index_at_589_nm": 1.62, "refractive_index_at_589_nm_by_polarisation": {"at 7° from a": 1.61, "nearly perpendicular to the ab plane": 1.62, "along b": 1.62}, "birefringence_at_long_wavelengths": 0.011, "birefringence_at_589_nm": 0.012, "abbe_number": 53, "onset_of_direct_absorption_at_1_per_μm_eV": 6.33, "onset_above_band_gap_eV": 0.04, "onset_of_direct_absorption_at_10_per_μm_eV": 6.96, "direct_absorption_at_589_nm_per_μm": 0, "efficiency_of_an_ideal_solar_cell_0.5_μm_thick_by_direct_absorption_percent": 0.0}, "ground_state": {"method": "r²SCAN+rVV10", "program": "dft", "energy_above_hull_meV_per_atom": 227, "magnetic_order": "none"}, "notes_on_the_results": {"notes": ["Every transition is moved up by 0.96 eV, which makes the least direct gap 6.30 eV, as in HSE06. That is also its band gap, to within 0.02 eV.", "The transition across r²SCAN+rVV10's least direct gap, at Γ, is allowed: its Kane energy 2|p|²/m is 1.65 eV, as a mean over polarisations. That is summed over the 3 transitions within about 0.03 eV of the lowest.", "Some polarisation reaches 1 per μm at 6.30 eV, and at 6.55 eV all of them do, a spread of 0.25 eV. The first polarisation lies along b and the last at 10° from a, 90° apart.", "Up to 13 eV, the mean ε₂, smoothed by 0.1 eV, has peaks of 1.0 at 7.4 eV and 3.6 at 12.1 eV.", "The remaining notes are on the crystal's structure and ground state.", "Its volume ends 7% smaller than in the measured structure from which it began. The calculation leaves out thermal and zero-point expansion."]}, "run_times": {"this_property": ["HSE06 single point with band energies (74 atoms, 12 k-points, bands at 8 k-points): 36 s on 16 vCPUs (Intel Xeon).", "r²SCAN+rVV10 single point with independent-particle optics (74 atoms, 24 k-points, 239 bands, k·p interpolation between the k-points): 50 s on 16 vCPUs (Intel Xeon).", "r²SCAN+rVV10 single point with independent-particle optics (74 atoms, 24 k-points, 1 k-point for the optics, 113 empty bands): 22 s on 16 vCPUs (AMD EPYC).", "Together these used 29 vCPU-minutes."]}}